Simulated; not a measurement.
{"formula": "Ba5Os3O15Cl", "space_group": "P6_3cm", "property": "effective masses", "method": {"name": "r²SCAN without spin–orbit coupling or phonons, as the bare bands' conductivity masses, averaged over each edge's carriers at 300 K", "program": "The DFT code and BoltzTraP2 26.3.1"}, "notes": ["A carrier's mass is the harmonic mean over directions.", "The distance to the next band is the least at one k-point, among the states within 0.1 eV of the edge.", "A density-of-states mass is that of one band with both spins which would hold as many carriers.", "Spin–orbit coupling on its heavy atoms can change the masses markedly.", "The moments are held in their order, which a real crystal may have lost at 300 K. Another order, even of nearly the same energy, can halve or double a heavy mass.", "Values are capped at 50 mₑ. A heavier mass is only rough, and the interpolation's noise can make it far too light.", "The remaining notes are on the crystal's structure and ground state.", "With spin–orbit coupling a gap in r²SCAN is usually too narrow, so it needn't be nearer the real one than the gap without.", "The magnetic orders were compared without spin–orbit coupling, which is strong on Os, and can change which is lowest.", "r²SCAN can choose the wrong magnetic order, or give one to a crystal that really has none."], "caution": "Some of these results are doubtful; see the notes after them.", "structure": {"cell": {"a": 10.954, "c": 7.853}, "sites": [["Ba", "4b", "1/3", "2/3", 0], ["Ba", "6c", 0.2639, 0, 0.2337], ["Os", "6c", 0.3886, 0, 0.7866], ["Cl", "2a", 0, 0, 0.4538], ["O", "6c", 0.2947, 0, 0.6109], ["O", "12d", 0.13, 0.5527, 0.2555], ["O", "12d", 0.1312, 0.3889, 0.9332]], "relaxed_in": "r²SCAN", "starting_structure": "a calculated one from the Materials Project"}, "values": {"electron_mass_mₑ": 24, "electron_masses_by_direction_mₑ": {"in the ab plane": 30, "along c": 17}, "electron_density_of_states_mass_mₑ": 13, "effective_density_of_conduction_states_at_300_K_per_cm3": 1.2e+21, "conduction_bottom_at": "Γ", "distance_to_the_next_conduction_band_of_its_spin_eV": 0.0, "distance_to_the_conduction_bottom_of_the_other_spin_eV": 0.03, "hole_mass_mₑ": 35, "hole_masses_by_direction_mₑ": {"in the ab plane": "over 50", "along c": 21}, "hole_density_of_states_mass_mₑ": 13, "effective_density_of_valence_states_at_300_K_per_cm3": 1.1e+21, "valence_top_at": "M", "distance_to_the_next_valence_band_of_its_spin_eV": 0.0, "distance_to_the_valence_top_of_the_other_spin_eV": 1.23}, "ground_state": {"method": "r²SCAN", "program": "dft", "energy_above_hull_meV_per_atom": 0, "magnetic_order": "ferromagnetic", "kind_of_order_is_decided_in_this_method": false}, "notes_on_the_results": {"notes": ["Holes, whose edge lies at M: 53 mₑ in the ab plane and 21.1 along c, with a harmonic mean of 35.1. Their density-of-states mass, that of one band with both spins which would hold as many carriers as all their valleys do, is 12.6 mₑ. At the edge's own wavevector, the next band of its spin lies 0.04 eV lower. Among the states within 0.1 eV of the edge, that vertical distance falls to zero. The other spin's edge lies about 1.23 eV lower.", "The gap of these bands, 1.08 eV, is well under HSE06's, 2.30, so their edges may be other states than the real ones, or have other shapes.", "The remaining notes are on the crystal's structure and ground state.", "The magnetic order is undecided, since the lowest states are too close to rank with confidence.", "The ground state's band edges weren't searched for again with spin–orbit coupling, so its gap with that may be too wide.", "Without a U, the gap in r²SCAN of a compound with moments on an open d shell can be several times too narrow."], "on_the_method": {"known_error": "We have no test on magnets or on bands as narrow as its electrons' and holes', whose masses depend strongly on the functional, and whose real carriers often hop as small polarons."}}, "run_times": {"this_property": ["r²SCAN single point with band energies, 7 runs (48 atoms, 80 k-points, spin-polarised): from 49 s (bands at 3 k-points) to 5.8 min (bands at 160 k-points) on 16 vCPUs (AMD EPYC), summing to 26 min.", "BoltzTraP2, band interpolation and Boltzmann transport (48 atoms, 29 bands, 66 irreducible k-points): 6 s on 4 vCPUs (AMD EPYC).", "Together these used 6.9 vCPU-hours."]}}